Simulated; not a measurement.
{"material": "amorphous SiO₂/largely crystalline HfO₂ with an oxide layer of 75% Sr and 25% B", "family": "dipole layers between amorphous silica and largely crystalline hafnia", "design": {"dopant": "B", "codopant": "Sr", "share": 75}, "added_cations_1e14_per_cm2": {"B": 1.81, "Sr": 5.44}, "method": "Learned potentials made this structure. NEP89 quenched the two films, and PET-MAD relaxed them, and then, with every mass set to 25 u, melted the middle of the stack at 5000 K, held it at 3200 K for 4.5 ps, cooled it to 1400 K in 9 ps and then to 100 K, and relaxed it. r²SCAN at 500 eV (PAW, Γ point, dipole correction) then relaxed it for up to 12 steps, towards 0.12 eV/Å. Atoms tagged 0 stayed where the potentials put them, and those tagged 2 moved as one body. The undoped stacks' and crystalline oxides' values were calculated beforehand in the DFT code, with the same PAW files. A threshold shift is the vacuum step of a blank, which is the same stack with a layer of HfO₂, less this stack's.", "check_against_measurements": "This method missed its check: for six elements, differences between mean shifts were 0.32 V off, where 0.25 was allowed and predicting no change gives 0.44. That supports a large change's direction, and not its size. The other quantities are unchecked. No measured shift was compared for B. Measured with Sr alone, in other stacks: the most negative of five caps of unknown dose (Kirsch et al., Applied Physics Letters, 2008), whose shifts were 0.25 to 0.6 V in size (Sivasubramani et al., VLSI Symposium 2007).", "limits": "There is no silicon channel, gate metal or fixed charge, and the layer was put at the interface by hand. The potentials have no explicit long-range electrostatics. PET-MAD's energies favour large dipoles more than r²SCAN's do, so it probably exaggerates differences between layers. The slab's free faces can set its gap. The melt's height is fixed by an assumed volume for each oxide, which the added thickness mostly repeats.", "note": "This is one small glass. Its step scatters from glass to glass by 0.6 to 1.2 V, depending on the layer, so only the mean of many is a prediction. A state's shares are as the DFT code divides it among the atoms, and another division would give other shares.", "zero_of_the_shifts": "The blank only adds HfO₂ to HfO₂, which should shift nothing, yet its vacuum step lies 0.26 ± 0.05 V from that of the stack with no layer, for an unknown cause. So the zero of these shifts is unsure by about that much, and those from the blank were mostly more negative than the measured ones.", "threshold_shift_of_all_cells_V": {"mean": -0.932, "standard_error": 0.089, "cells": 127, "mean_from_the_stack_with_no_layer": -0.661}, "r2SCAN": {"vacuum_step_hafnia_less_silica_eV": 0.655, "slab_gap_eV": 3.533, "highest_filled_state_shares": {"O": 0.95, "Si": 0.0, "Hf": 0.05, "Sr": 0.0, "B": 0.0}, "lowest_empty_state_shares": {"O": 0.69, "Si": 0.23, "Hf": 0.0, "Sr": 0.07, "B": 0.0}, "threshold_shift_V": -2.345, "largest_force_left_eV_per_angstrom": 0.102, "dopants": {"B": {"effective_coordination_number": 2.96, "oxygen_bond_angstrom": 1.367, "share_of_its_oxygens_on_Si": 0.33, "share_of_its_oxygens_on_Hf": 0.5}, "Sr": {"effective_coordination_number": 4.66, "oxygen_bond_angstrom": 2.507, "share_of_its_oxygens_on_Si": 0.64, "share_of_its_oxygens_on_Hf": 0.45}}, "Si_O_Si_bridges": 41, "oxygens_on_one_Si": 14, "O_O_bonds": 0}, "structure_from_the_learned_potentials": {"cell_angstrom": [10.5, 10.5, 29.0], "elements": "O O O O O O O O O Si O O Si Si O Si Si Si O O O O O O O Si O O O O O Si O O O O O O O O O O Si Si Si O Si O O O Si O O O Si Si O O Si Si Si O Si O Si Si O O Si O Si Si O Hf O O O O O O O Hf Hf O O O Hf Hf O Hf O O O Hf Hf O Hf O O O Hf O O O O O O Hf O O O O Hf O O Hf O Hf Hf O O O O Hf O Hf O O O O O Hf O Hf Hf O Hf Hf O Hf O Hf O O Sr O B B O O Sr Sr Sr O O Sr O O O Sr O", "tags": "10010001001010111010110111011000110111100011001000000010111011111011000022212112122111212112221111111212121121222111112212211211122222122122212211111111111111111", "positions_angstrom": [[5.167, 4.406, 10.867], [7.977, 2.748, 6.893], [0.426, 9.484, 7.476], [2.784, 10.298, 11.861], [2.584, 2.646, 5.766], [4.185, 0.449, 6.227], [9.515, 9.741, 5.289], [1.788, 5.662, 10.027], [2.039, 4.202, 7.792], [7.746, 1.691, 8.089], [0.413, 0.639, 11.43], [6.371, 1.012, 7.632], [3.217, 1.808, 9.156], [0.568, 9.525, 5.849], [6.588, 1.615, 14.392], [5.088, 4.389, 9.262], [4.793, 4.845, 12.351], [9.56, 9.828, 8.263], [6.501, 10.074, 10.294], [1.297, 8.131, 5.352], [8.453, 5.958, 10.243], [4.192, 0.622, 9.635], [8.597, 4.931, 5.652], [2.238, 7.672, 11.749], [7.512, 2.053, 9.668], [2.453, 9.371, 19.006], [0.085, 3.268, 6.264], [7.299, 7.726, 13.982], [5.755, 6.068, 12.816], [8.351, 9.051, 7.508], [9.152, 0.88, 8.093], [5.559, 10.349, 6.885], [3.889, 9.129, 19.756], [0.632, 5.702, 12.418], [2.138, 6.81, 7.527], [2.297, 2.097, 10.453], [9.593, 9.458, 9.832], [7.71, 3.485, 12.751], [5.042, 3.577, 13.349], [9.245, 4.48, 8.236], [2.243, 1.184, 7.918], [7.773, 6.522, 7.603], [1.96, 6.049, 11.621], [3.393, 8.822, 11.82], [9.147, 3.828, 6.727], [1.614, 5.299, 5.469], [6.434, 2.635, 13.148], [8.038, 7.598, 5.266], [1.598, 0.23, 5.516], [6.657, 4.666, 8.862], [1.607, 3.85, 6.274], [4.051, 5.562, 8.786], [10.165, 6.702, 6.632], [6.602, 9.758, 5.745], [7.079, 1.016, 10.86], [1.216, 6.734, 6.192], [1.963, 2.069, 13.116], [4.445, 8.568, 13.023], [5.027, 9.784, 9.626], [2.69, 1.112, 6.349], [6.162, 6.659, 14.363], [3.228, 5.297, 12.376], [9.722, 10.076, 11.352], [4.351, 8.615, 10.498], [1.914, 1.198, 11.818], [8.066, 5.465, 8.783], [4.313, 3.002, 8.804], [8.4, 0.543, 11.668], [8.619, 6.443, 6.23], [5.19, 9.317, 8.117], [2.451, 5.576, 8.54], [8.099, 9.102, 5.896], [5.557, 4.008, 21.917], [4.088, 7.508, 23.304], [2.792, 2.261, 23.679], [4.771, 7.302, 14.97], [5.234, 9.258, 23.73], [8.386, 2.737, 16.137], [10.227, 10.441, 15.108], [8.087, 4.01, 21.727], [6.18, 2.223, 20.128], [6.674, 5.758, 22.207], [1.423, 2.261, 22.204], [1.027, 2.054, 20.128], [2.22, 8.378, 17.774], [6.325, 9.399, 20.139], [1.424, 9.26, 22.202], [9.3, 3.9, 19.732], [10.485, 2.258, 23.731], [5.303, 7.487, 19.563], [4.023, 6.436, 18.55], [2.793, 9.263, 23.676], [2.791, 5.764, 23.678], [4.087, 0.508, 23.307], [5.564, 3.86, 19.224], [2.701, 4.298, 17.519], [1.871, 2.657, 18.302], [7.768, 0.146, 16.635], [6.556, 7.862, 18.036], [0.102, 0.448, 18.003], [10.145, 7.396, 19.782], [2.837, 7.51, 21.719], [8.79, 1.939, 19.518], [5.232, 5.757, 23.729], [1.171, 9.274, 20.061], [8.042, 5.761, 23.683], [7.694, 4.352, 18.6], [6.035, 1.598, 16.402], [0.307, 4.011, 21.917], [9.04, 9.212, 19.416], [0.308, 7.51, 21.916], [10.486, 9.26, 23.73], [9.338, 7.51, 23.309], [2.772, 0.434, 18.555], [1.382, 6.23, 19.904], [7.738, 4.506, 16.602], [6.034, 5.68, 20.132], [4.613, 0.733, 19.757], [4.086, 4.007, 23.307], [8.088, 0.51, 21.725], [5.848, 3.422, 17.227], [8.044, 2.262, 23.684], [8.089, 7.509, 21.725], [9.84, 1.298, 16.417], [4.208, 1.423, 15.849], [6.675, 2.26, 22.209], [3.873, 2.609, 19.257], [9.539, 8.874, 12.38], [0.222, 3.882, 18.408], [2.837, 0.51, 21.721], [5.559, 0.51, 21.917], [9.34, 0.508, 23.308], [0.309, 0.51, 21.913], [1.423, 5.761, 22.203], [2.136, 6.175, 18.03], [5.234, 2.259, 23.734], [6.675, 9.259, 22.207], [10.045, 0.545, 19.869], [5.561, 7.509, 21.916], [9.337, 4.009, 23.311], [8.043, 9.262, 23.682], [7.325, 9.591, 18.37], [2.835, 4.01, 21.723], [10.485, 5.76, 23.732], [7.367, 7.653, 11.528], [9.227, 5.824, 20.237], [10.365, 6.212, 16.672], [3.915, 8.095, 14.247], [10.331, 6.918, 17.861], [1.23, 2.132, 16.398], [8.02, 10.017, 14.232], [0.459, 7.598, 14.074], [2.875, 3.34, 14.989], [1.106, 6.141, 16.098], [6.021, 1.651, 11.86], [2.33, 10.345, 16.014], [5.682, 0.429, 18.104], [2.666, 8.415, 14.573], [6.542, 5.423, 15.297], [9.563, 4.08, 11.499], [9.241, 5.731, 16.096]]}, "structure_after_r2SCAN": {"cell_angstrom": [10.5, 10.5, 29.0], "elements": "O O O O O O O O O Si O O Si Si O Si Si Si O O O O O O O Si O O O O O Si O O O O O O O O O O Si Si Si O Si O O O Si O O O Si Si O O Si Si Si O Si O Si Si O O Si O Si Si O Hf O O O O O O O Hf Hf O O O Hf Hf O Hf O O O Hf Hf O Hf O O O Hf O O O O O O Hf O O O O Hf O O Hf O Hf Hf O O O O Hf O Hf O O O O O Hf O Hf Hf O Hf Hf O Hf O Hf O O Sr O B B O O Sr Sr Sr O O Sr O O O Sr O", "tags": "10010001001010111010110111011000110111100011001000000010111011111011000022212112122111212112221111111212121121222111112212211211122222122122212211111111111111111", "positions_angstrom": [[5.147, 4.433, 10.86], [7.977, 2.748, 6.893], [0.426, 9.484, 7.476], [2.692, 10.381, 11.823], [2.584, 2.646, 5.766], [4.185, 0.449, 6.227], [9.515, 9.741, 5.289], [1.767, 5.704, 10.008], [2.039, 4.202, 7.792], [7.746, 1.691, 8.089], [0.336, 0.75, 11.381], [6.371, 1.012, 7.632], [3.21, 1.839, 9.146], [0.568, 9.525, 5.849], [6.505, 1.68, 14.369], [5.089, 4.394, 9.262], [4.75, 4.911, 12.329], [9.56, 9.828, 8.263], [6.456, 10.088, 10.297], [1.297, 8.131, 5.352], [8.462, 5.965, 10.235], [4.187, 0.659, 9.609], [8.597, 4.931, 5.652], [2.167, 7.745, 11.727], [7.483, 2.056, 9.658], [2.332, 9.591, 18.954], [0.085, 3.268, 6.264], [7.218, 7.825, 13.944], [5.695, 6.146, 12.785], [8.351, 9.051, 7.508], [9.152, 0.88, 8.093], [5.559, 10.349, 6.885], [3.769, 9.343, 19.701], [0.588, 5.777, 12.405], [2.138, 6.81, 7.527], [2.272, 2.154, 10.412], [9.58, 9.478, 9.836], [7.618, 3.523, 12.692], [4.971, 3.638, 13.322], [9.245, 4.48, 8.236], [2.243, 1.184, 7.918], [7.773, 6.522, 7.603], [1.913, 6.118, 11.601], [3.308, 8.906, 11.796], [9.147, 3.828, 6.727], [1.614, 5.299, 5.469], [6.347, 2.683, 13.122], [8.038, 7.598, 5.266], [1.598, 0.23, 5.516], [6.657, 4.666, 8.862], [1.607, 3.85, 6.274], [4.051, 5.562, 8.786], [10.165, 6.702, 6.632], [6.602, 9.758, 5.745], [7.021, 1.041, 10.859], [1.216, 6.734, 6.192], [1.866, 2.204, 13.05], [4.381, 8.68, 12.982], [4.987, 9.803, 9.621], [2.69, 1.112, 6.349], [6.083, 6.758, 14.331], [3.19, 5.373, 12.33], [9.684, 10.139, 11.351], [4.241, 8.664, 10.461], [1.843, 1.291, 11.784], [8.066, 5.465, 8.783], [4.315, 3.016, 8.779], [8.338, 0.567, 11.669], [8.619, 6.443, 6.23], [5.19, 9.317, 8.117], [2.451, 5.576, 8.54], [8.099, 9.102, 5.896], [5.45, 4.216, 21.864], [3.98, 7.717, 23.252], [2.685, 2.47, 23.627], [4.688, 7.406, 14.923], [5.127, 9.466, 23.677], [8.354, 2.948, 16.056], [10.15, 10.626, 15.06], [7.98, 4.218, 21.674], [6.084, 2.4, 20.073], [6.567, 5.966, 22.155], [1.316, 2.47, 22.152], [0.877, 2.291, 20.076], [2.089, 8.598, 17.723], [6.203, 9.617, 20.09], [1.317, 9.468, 22.149], [9.254, 4.073, 19.725], [10.378, 2.466, 23.678], [5.18, 7.696, 19.516], [3.901, 6.686, 18.477], [2.686, 9.471, 23.624], [2.684, 5.973, 23.626], [3.98, 0.717, 23.254], [5.499, 4.049, 19.188], [2.625, 4.5, 17.467], [1.783, 2.871, 18.272], [7.699, 0.348, 16.613], [6.437, 8.082, 17.986], [-0.007, 0.599, 17.965], [10.014, 7.592, 19.749], [2.73, 7.718, 21.667], [8.686, 2.123, 19.402], [5.125, 5.966, 23.677], [1.062, 9.491, 20.014], [7.935, 5.97, 23.631], [7.612, 4.5, 18.587], [5.91, 1.761, 16.381], [0.2, 4.219, 21.865], [8.918, 9.41, 19.402], [0.201, 7.719, 21.864], [10.379, 9.468, 23.677], [9.231, 7.718, 23.257], [2.649, 0.656, 18.509], [1.274, 6.444, 19.856], [7.662, 4.661, 16.596], [5.911, 5.89, 20.065], [4.502, 0.935, 19.73], [3.979, 4.216, 23.255], [7.98, 0.718, 21.672], [5.771, 3.588, 17.179], [7.936, 2.47, 23.632], [7.982, 7.717, 21.673], [9.739, 1.459, 16.394], [4.103, 1.604, 15.786], [6.568, 2.469, 22.157], [3.781, 2.814, 19.218], [9.532, 8.942, 12.384], [0.144, 4.131, 18.36], [2.73, 0.719, 21.668], [5.452, 0.719, 21.865], [9.233, 0.717, 23.256], [0.202, 0.718, 21.861], [1.315, 5.97, 22.151], [2.023, 6.38, 17.994], [5.127, 2.467, 23.682], [6.568, 9.468, 22.154], [9.924, 0.736, 19.833], [5.454, 7.717, 21.864], [9.23, 4.218, 23.258], [7.936, 9.471, 23.63], [7.213, 9.794, 18.35], [2.728, 4.219, 21.67], [10.377, 5.969, 23.679], [7.415, 7.679, 11.537], [9.11, 6.008, 20.165], [10.239, 6.413, 16.649], [3.847, 8.222, 14.211], [10.204, 7.143, 17.816], [1.141, 2.308, 16.382], [7.943, 10.11, 14.267], [0.42, 7.695, 14.073], [2.771, 3.515, 14.992], [0.985, 6.319, 16.071], [5.946, 1.679, 11.837], [2.218, 10.52, 15.981], [5.558, 0.605, 18.047], [2.606, 8.572, 14.537], [6.45, 5.527, 15.261], [9.556, 4.087, 11.599], [9.116, 5.944, 16.06]]}, "run_times": ["melt and quench of 2 cells with the learned potential PET-MAD, 64 runs (161 atoms): 2,542 to 6,473 s each on 4 vCPUs (AMD EPYC, Intel Xeon).", "r²SCAN relaxation, 127 runs (161 atoms): 115 to 875 s each on 16 vCPUs (AMD EPYC, Intel Xeon).", "HSE06 single point, 4 runs (161 atoms): 391 to 465 s each on 16 vCPUs (AMD EPYC)."]}